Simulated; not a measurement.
{"property": "adsorption energy", "adsorbate": "SF6", "adsorbate_name": "sulfur hexafluoride", "adsorbate_formula": "F6S", "surface": "bare MgO(100)", "series": ["Adsorption of fluorinating gases on bare MgO(100), changing the gas", "Adsorption of the compounds MF6 on bare MgO(100), changing the central atom M", "Adsorption of SF6 on bare oxides, changing the oxide"], "definition": "The energy of the slab with one adsorbate, less those of the relaxed clean slab and the free adsorbate, so that a negative one means binding. It has no zero-point, thermal or spin–orbit term.", "method": "Plane-wave PAW DFT, with a dipole correction and Gaussian smearing of 0.01 eV, extrapolated to none. r²SCAN+rVV10 relaxed the slabs at a cutoff of 570 eV with the Γ point. rev-vdW-DF2, RPBE-D3, HSE06-D3 and ωB97M-V are self-consistent single points on those structures, at 510 eV (570 for ωB97M-V). D3 is the dftd3 library's, with zero damping for RPBE and Becke–Johnson damping for HSE06. The free adsorbate is in a box, at Γ. The DFT code's cutoffs are the middle of a smooth edge, and its single points have its search for lower electronic states. The slab's runs have no spin, and that with the adsorbate was tested for a magnetic state.", "slab": "The slab was cut from the bulk crystal, with 3 planes, of which the lowest is held. Its back is bare and relaxed. Its cell has 48 Mg and 48 O, and one adsorbate on one side, which is 0.71 per nm².", "search": "The learned potential PET-MAD with D3 and another learned potential proposed poses from 240 starts and 48 further moves. DFT took a few steps in 9 trials, and went on to relax 6. The search was for the whole molecule, and didn't look for its reactions, whose products may lie much lower. Starts were put in contact, so a barrier may lie between the gas and a structure here.", "known_errors": "Against 25 measured energies of small molecules on bare MgO, TiO₂ and ZnO, r²SCAN+rVV10 passed our check. It missed them by 0.12 eV on average (20% of their mean), always binding too strongly, and changes between like cases by 0.08 eV (23%). The other methods' errors in the energies were 9% in rev-vdW-DF2, 17% in RPBE-D3, 24% in HSE06-D3 and 19% in ωB97M-V. None of those adsorbates had F or S, so this case counts as unchecked. In 76 adsorptions of molecules on silicon and, less often, its oxide and nitride, mostly weak ones, the mean differences from our values corrected to CCSD(T) were 8% (0.05 eV) for r²SCAN+rVV10, 10% for rev-vdW-DF2, 12% for ωB97M-V, 15% for RPBE-D3 and 17% for HSE06-D3. In 70 random cases, two searches that were at least as thorough as this one differed by over 0.05 eV in five (by up to 1.2 eV, or about 50%), and in a sixth only one of them found a minimum with the molecule whole. So a lower structure is missed in a few per cent or more. In 25 cases, 1.3 to 2 times the area moved the energy by 0.02 eV on average (1%), and 0.19 at most. In 27 cases on nine crystalline faces, a slab half as thick again moved it by 0.01 eV on average (1%) and 0.08 at most, but on rutile TiO₂(110) the thickness moved it by up to 0.3 eV (12%).", "adsorption_energy_eV": {"r²SCAN+rVV10": -0.28, "rev-vdW-DF2": -0.17, "RPBE-D3": -0.21, "HSE06-D3": -0.32, "ωB97M-V": -0.26}, "agreement": "The 5 functionals agree on the sign. They span 0.15 eV, or 54% of r²SCAN+rVV10's value.", "in_r²SCAN+rVV10": {"geometry": {"about": "A bond here is a distance within 0.4 Å of the sum of two covalent radii, or 0.3 Å with H, and a partial one within about 0.7 Å.", "binding": "Its F is near enough to the surface's Mg for a long or partial bond.", "bonds_to_the_surface": {"adsorbate F (which had bonds to 1 S) to surface Mg (which had bonds to 5 O)": {"ang": [2.62], "bond_index_ICOBI": [0.03]}}, "height_of_its_lowest_F_over_the_outermost_Mg_and_O_ang": 2.59, "its_most_changed_bonds_free_and_adsorbed_ang": {"S–F": [[1.574, 1.583], [1.574, 1.581], [1.574, 1.57], [1.574, 1.571]]}, "largest_move_in_the_slab_but_for_H_ang": {"O": 0.01}, "shortest_distance_to_its_periodic_images_ang": 8.94}, "parts_of_the_energy_eV": {"straining_the_slab": 0.0, "straining_the_adsorbate": 0.0, "joining_the_two_in_those_shapes": -0.28}, "rVV10's_term_within_the_whole_eV": -0.19, "bader_charges_e": {"net_on_the_adsorbate's_atoms": -0.05, "at_its_closest_bonds_before_and_after": {"adsorbate F (which had bonds to 1 S)": [-0.69, -0.71], "surface Mg (which had bonds to 5 O)": [1.74, 1.75]}}, "dipole_of_the_free_adsorbate_debye": 0.0, "shift_of_the_vacuum_level_on_adsorption_eV": -0.12, "other_relaxed_structures": [{"binding": "3 of its F are each bonded to 1 Mg of the surface.", "closest_bonds": ["adsorbate F (which had bonds to 1 S) to surface Mg (which had bonds to 5 O), 2.07 Å", "adsorbate F (which had bonds to 1 S) to surface Mg (which had bonds to 5 O), 2.09 Å"], "moment_muB": 2.0, "energy_from_the_same_zero_eV": 1.01}], "structure": {"about": "In Å, from the slab's nearest atom, with z along the outward normal.", "cell_ang": [[11.866, 0.0, 0.0], [0.0, 11.866, 0.0], [0.0, 0.0, 25.0]], "adsorbate": ["S 0.40 1.37 3.69", "F -1.09 1.40 4.18", "F 0.02 0.29 2.60", "F 0.72 0.22 4.71", "F 0.07 2.53 2.66", "F 0.78 2.45 4.77", "F 1.89 1.35 3.19"], "nearest_atoms_of_the_slab": ["Mg 0.00 0.00 0.00", "Mg 0.00 2.96 0.00", "O 1.49 1.48 0.03", "O -1.49 1.48 0.03", "O 1.48 -1.48 0.04", "O -1.48 -1.48 0.04", "O 1.48 4.45 0.04", "O -1.48 4.45 0.04", "Mg 2.97 0.00 -0.01", "Mg 2.97 2.96 -0.01"]}}, "orbital_levels_from_the_vacuum_eV": {"about": "A thin slab's edges differ from a thick crystal's, and may be those of either face. An empty level within 1.2 eV of the vacuum is left out.", "r²SCAN+rVV10": {"clean_slab_over_the_whole_zone": {"highest_filled": -5.45, "lowest_empty": -1.36}, "free_adsorbate": {"highest_filled": -10.69, "lowest_empty": -2.46}, "with_the_adsorbate_on_the_mesh": {"highest_filled": -5.33, "lowest_empty": -2.71, "shares_of_those_on_the_adsorbate": [0.0, 0.97]}}, "HSE06": {"clean_slab_over_the_whole_zone": {"highest_filled": -6.1, "lowest_empty": -1.22}, "free_adsorbate": {"highest_filled": -12.01, "lowest_empty": -2.0}, "with_the_adsorbate_on_the_mesh": {"highest_filled": -5.99, "lowest_empty": -2.2, "shares_of_those_on_the_adsorbate": [0.0, 0.95]}}}, "runs_below": "They are those on the slab with its adsorbate, and any that ran out of memory. The references' had like inputs, and are left out with their warnings. The first steps were stopped after six on purpose, which the DFT code can call a failure.", "run_times": ["relaxations with a learned potential, and not DFT (103 atoms): 26 s on one shared H100.", "search for poses with the learned potential PET-MAD-S 1.6.0 and D3 (103 atoms): 810 s on 16 vCPUs (AMD EPYC).", "r²SCAN+rVV10 first steps from several poses in the DFT code, 3 runs (103 atoms): 71 to 382 s each on 8 vCPUs (AMD EPYC, Intel Xeon).", "r²SCAN+rVV10 relaxation, 7 runs (103 atoms): 20 to 312 s each on 8 vCPUs (AMD EPYC).", "r²SCAN+rVV10 single point, 4 runs (103 atoms): 168 to 672 s each on 8 vCPUs (AMD EPYC, Intel Xeon).", "rev-vdW-DF2 and RPBE single points (103 atoms): 40 s on 8 vCPUs (AMD EPYC).", "HSE06 single point (103 atoms): 317 s on 8 vCPUs (AMD EPYC).", "ωB97M-V single point (103 atoms): 1,036 s on 8 vCPUs (Intel Xeon)."]}